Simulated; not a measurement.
{"formula": "InAs", "space_group": "F-43m", "property": "point defect", "of": {"defect": "V on In's site"}, "method": {"name": "r²SCAN+rVV10 supercell at one k-point, searched from several starting structures in PBEsol, corrected for its size, and set against HSE06's band edges, with the energies of the states that are stable or nearly so from a larger supercell of 128 atoms", "program": "VASP 6.6.1, with our DFT code for the band edges and the permittivity, and pydefect 0.10.1 for the correction", "known_error": "Twenty-nine levels of Ti to Cu, nearly all in tetrahedral semiconductors, were 0.2 eV from measured ones on average, but both in gaps of over 3.5 eV were 0.8 too high; formation energies were 0.5 eV off for Schottky and Frenkel pairs, nearly all in halides, and a like calculation of neutral oxygen vacancies was 0.8 eV off; those tests had no larger supercell."}, "notes": ["Charges from +2 to −2 were calculated, in a supercell of 54 atoms whose images lie 12.9 Å apart. There, at one mean-value k-point, away from Γ, VASP relaxed 23 defect structures with PBEsol, and then, with r²SCAN+rVV10, the best at each charge that the defect held. A relaxation stops, often at its first step in the second functional, once it is predicted to gain under 4 meV more in the first or 8 meV in the second, and that gain is counted. One that runs out of steps may have up to 50 meV left. The size correction (after Kumagai and Oba) uses a static permittivity of 14.9, from our DFT code's perturbation theory with r²SCAN. That functional gives this crystal a direct gap of only 0.15 eV, so the permittivity is a rough one, from a coarse k-mesh that avoids the points of high symmetry.", "Where V has a partly filled d or f shell, its levels are less sure, since r²SCAN misplaces such a shell.", "Only the nearest neighbours are listed, so longer bonds may be left out."], "caution": "Some of these results are doubtful; see the notes after them.", "structure": {"cell": {"a": 6.082}, "sites": [["In", "4a", 0, 0, 0], ["As", "4c", 0.25, 0.25, 0.25]], "relaxed_in": "r²SCAN+rVV10", "starting_structure": "a measured one from the Crystallography Open Database"}, "values": {"host_band_gap_eV": 0.43, "stable_charges": [0], "transition_levels": [], "formation_energy_with_fermi_level_at_valence_band_top_eV": {"+2": 1.86, "0": 1.24, "-1": 2.3}, "formation_energy_with_fermi_level_in_mid_gap_eV": 1.24, "growth_for_these_energies": {"favours_the_defect": "most", "chemical_potentials_from_elements_at_0_K_eV": {"V": -1.28, "In": -0.66}, "in_equilibrium_with": ["solid VAs from the Materials Project"]}, "unpaired_electrons": {"0": 2}}, "ground_state": {"method": "r²SCAN+rVV10", "program": "our DFT code", "energy_above_hull_meV_per_atom": 0, "magnetic_order": "none"}, "notes_on_the_results": {"notes": ["Aligned by the mean electrostatic potential, HSE06's valence-band top lies 0.14 eV below r²SCAN+rVV10's, and its conduction-band bottom 0.16 eV above r²SCAN+rVV10's, whose gap is 0.13 eV with the supercell's settings. Unless it is said below, a deep level stays put while those edges move, so its depth changes by that edge's shift.", "With r²SCAN+rVV10, VASP also relaxed the states that are stable or nearly so in a larger supercell, of 128 atoms whose images lie 17.2 Å apart, and corrected them likewise. That changed their energies by −0.01 eV at 0. The results include those changes, while the structures and any other state's energy are the first cell's. Counting from the valence-band top, the first cell alone gave no level in the gap.", "The defect is neutral at every Fermi level, with no level in the gap. No positive state was found to be stable in the gap (though the crossing (+2/0) lies only 0.31 eV inside the valence band).", "At a charge of 0, with two unpaired electrons and 87% of the atoms' spin on one V, it has 4 As at 2.49 Å, where In had 4 As at 2.63 Å.", "With the Fermi level at the valence-band top, the formation energy is 4.13 eV at a charge of −2. By these runs that charge is never stable, and in a larger cell the defect may not keep it.", "The remaining notes are on the crystal's structure and ground state.", "In r²SCAN+rVV10, a gap as narrow as this crystal's is often half the real one, or less."]}, "run_times": {"this_property": ["Our DFT code, r²SCAN single point, 2 runs (2 atoms): 2 s (6×6×6 k-mesh) and 6 s (9×9×9 k-mesh) on 4 vCPUs (AMD EPYC 9R45).", "Our DFT code, r²SCAN single point with band energies, 4 runs (2 atoms, 7×7×7 k-mesh): from 3 s (bands at 2 k-points) to 5 s (bands at 4 k-points) on 4 vCPUs, summing to 16 s.", "Our DFT code, HSE06 single point with band energies, 2 runs (2 atoms, 7×7×7 k-mesh): 5 s (bands at 1 k-point) and 17 s (bands at 2 k-points) on 16 vCPUs (AMD EPYC).", "Our DFT code, r²SCAN DFPT permittivity and Born charges with their ground state (2 atoms, 5×5×5 k-mesh): 16 s on 4 vCPUs (Intel Xeon Platinum 8488C).", "Our DFT code, r²SCAN DFPT Γ-point phonons with their ground state (2 atoms, 5×5×5 k-mesh): 31 s on 4 vCPUs (Intel Xeon Platinum 8259CL).", "pydefect, finite-size charge corrections, 21 runs: 2 to 3 s each on 4 vCPUs, summing to 44 s.", "Its runs, timed or not, include those on the perfect crystal, and any on an element, but not those behind its hull of competing phases."]}}